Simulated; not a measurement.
{"material": "arsenene on Sb₂Te₃", "family": "stacked monolayers of unlike semiconductors", "design": {"first": "Sb2Te3", "second": "arsenene"}, "what": "The band offsets of one monolayer on another. The barrier for an electron is the second sheet's conduction edge less the first's, and for a hole the first's valence edge less the second's. Where a sheet's two faces are of different elements, the one named last faces the other sheet. A polar sheet's free structure may be given either way up. No sheet's stability was tested. Structures are Cartesian, in Å.", "method": "Each free sheet is relaxed in r²SCAN+rVV10 within its structure type, after a rough relaxation in PBEsol. Its band edges against the vacuum are HSE06's, with r²SCAN's shift by spin–orbit coupling. A slightly strained common cell, relaxed in r²SCAN+rVV10, adds the dipole that joining makes. It stands for a twisted or incommensurate stack, on which the spacing and binding depend. The sheets' mixing of states and screening of each other are left out, as are excitons, and an alloy is one ordered cell. All is in VASP, without spin polarisation.", "check_against_measurements": {"summary": "No barrier for electrons was scored against a measurement in this family. Five between dichalcogenides of Mo, W or Pt were missed by 0.07 eV on average (Baranowski 2017, Li 2021, Catanzaro 2023, Zhao 2024, Zhang 2025). The one that was found for another sheet, from MoS₂ into BN, is converted from two measurements for holes that disagree (Xing 2020, Huberich 2026), and the calculation is 1.3 eV under their mean. The barrier for holes failed its check, mostly through doubtful measurements that it missed by up to 2.8 eV, as from WSe₂ into SnS₂ (Zribi 2019). It was 0.4 to 0.5 eV too small into BN from three dichalcogenides (Ulstrup 2019, Sushko 2020, Magorrian 2022), and 0.4 too large from MoSe₂ into PbI₂ (Xiao 2020). From WS₂ into GaS it is 0.97 eV, against 0.58 for stoichiometric GaS and 0.92 for a sulphur-poor film (Lu 2021). The least change below is a guess from those misses. No binding energy was checked.", "properties": {"barrier for electrons": {"bar": "unchecked", "least_change_taken_as_resolved": "0.6 eV"}}, "failed": {"barrier for holes": "an error in a change of 1.12 eV, against a bar of 0.35 and 1.07 for predicting no change, mostly through three doubtful measurements among nine"}}, "caution": "Some of these results are doubtful; see the notes after them.", "first": {"name": "Sb2Te3", "formula": "Sb2Te3", "structure_type": "five planes, like Bi₂Te₃", "edges_against_the_facing_vacuum_eV": {"r2SCAN": {"valence": -5.108, "conduction": -4.169}, "HSE06": {"valence": -5.252, "conduction": -4.156}, "HSE06_with_spin_orbit_shift": {"valence": -5.186, "conduction": -4.468}}, "edges_in_this_cell's_zone": ["0.35 Å⁻¹ from Γ", "Γ"], "gap_eV": 0.718, "least_direct_gap_eV": 0.953, "vacuum_rise_from_far_to_facing_side_eV": 0.0, "before_relaxing": {"symbols": ["Te", "Sb", "Te", "Sb", "Te"], "cell": [[4.245, 0.0, 0.0], [-2.1225, 3.676278, 0.0], [0.0, 0.0, 19.66]], "positions": [[0.0, 0.0, 7.0], [0.0, 2.450852, 8.415], [2.1225, 1.225426, 9.83], [0.0, 0.0, 11.245], [0.0, 2.450852, 12.66]]}, "relaxed": {"symbols": ["Te", "Sb", "Te", "Sb", "Te"], "cell": [[4.262789, 0.0, 0.0], [-2.131394, 3.691684, 0.0], [0.0, 0.0, 21.381159]], "positions": [[0.0, 0.0, 7.0], [0.0, 2.461122, 8.701821], [2.131394, 1.230561, 10.690579], [-0.0, 0.0, 12.679337], [0.0, 2.461122, 14.381159]]}}, "second": {"name": "arsenene", "formula": "As", "structure_type": "a buckled honeycomb", "edges_against_the_facing_vacuum_eV": {"r2SCAN": {"valence": -5.662, "conduction": -3.724}, "HSE06": {"valence": -5.839, "conduction": -3.596}, "HSE06_with_spin_orbit_shift": {"valence": -5.713, "conduction": -3.596}}, "edges_in_this_cell's_zone": ["Γ", "0.68 Å⁻¹ from Γ"], "gap_eV": 2.117, "least_direct_gap_eV": 2.726, "vacuum_rise_from_far_to_facing_side_eV": 0.0, "before_relaxing": {"symbols": ["As", "As"], "cell": [[3.5224, 0.0, 0.0], [-1.7612, 3.050488, 0.0], [0.0, 0.0, 15.236379]], "positions": [[0.0, 0.0, 7.0], [0.0, 2.033659, 8.236379]]}, "relaxed": {"symbols": ["As", "As"], "cell": [[3.564019, 0.0, 0.0], [-1.78201, 3.086531, 0.0], [0.0, 0.0, 15.377451]], "positions": [[0.0, 0.0, 7.0], [0.0, 2.057687, 8.377451]]}}, "alignment": "type I, with both carriers lowest in Sb₂Te₃", "barriers_from_first_into_second_eV": {"electron": 0.936, "hole": 0.463}, "stack": {"principal_strains": [[-0.0171, -0.0171], [0.0181, 0.0181]], "spacing_A": 3.482, "rigid_binding_meV_per_A2": 14.45, "rise_of_second_sheet_by_the_dipole_eV": 0.064, "before_relaxing": {"symbols": ["Te", "Sb", "Te", "Sb", "Te", "Te", "Sb", "Te", "Sb", "Te", "Te", "Sb", "Te", "Sb", "Te", "As", "As", "As", "As", "As", "As", "As", "As"], "cell": [[7.256826, 0.0, 0.0], [-3.628413, 6.284595, 0.0], [0.0, 0.0, 26.24161]], "positions": [[-0.0, 4.18973, 7.0], [2.418941, 4.18973, 8.701821], [1.209471, 2.094866, 10.690579], [-0.0, 4.18973, 12.679337], [2.418941, 4.18973, 14.381159], [0.0, 0.0, 7.0], [2.418941, 0.0, 8.701821], [-2.418943, 4.189731, 10.690579], [0.0, 0.0, 12.679337], [2.418941, 0.0, 14.381159], [3.628413, 2.094865, 7.0], [-1.209472, 2.094865, 8.701821], [4.837884, 1e-06, 10.690579], [3.628413, 2.094865, 12.679337], [-1.209472, 2.094865, 14.381159], [-1.504207, 3.312298, 19.24161], [0.309999, 2.264865, 17.864159], [2.124206, 3.312298, 19.24161], [3.938413, 2.264865, 17.864159], [0.31, 0.17, 19.24161], [-1.504207, 5.407162, 17.864159], [3.938413, 0.17, 19.24161], [2.124206, 5.407162, 17.864159]]}, "relaxed": {"symbols": ["Te", "Sb", "Te", "Sb", "Te", "Te", "Sb", "Te", "Sb", "Te", "Te", "Sb", "Te", "Sb", "Te", "As", "As", "As", "As", "As", "As", "As", "As"], "cell": [[7.256826, 0.0, 0.0], [-3.628413, 6.284595, 0.0], [0.0, 0.0, 26.339892]], "positions": [[-0.001117, 4.190808, 7.000018], [2.418908, 4.191613, 8.729059], [1.20215, 2.094648, 10.743222], [0.001566, 4.185872, 12.751068], [2.426352, 4.163259, 14.494461], [-0.000604, -4.4e-05, 7.003075], [2.418335, -0.003373, 8.728898], [4.839977, 4.197979, 10.737487], [-0.002575, 0.003708, 12.75063], [2.431116, 0.028105, 14.484337], [3.628674, 2.094708, 7.0], [6.045274, 2.096034, 8.727727], [4.841656, -0.006742, 10.739363], [3.626637, 2.095263, 12.760183], [6.026552, 2.094243, 14.501966], [-1.501671, 3.278588, 19.338178], [0.328509, 2.268931, 17.969785], [2.137111, 3.32338, 19.331012], [3.934109, 2.264799, 17.954854], [0.311378, 0.178952, 19.339892], [-1.50921, 5.382856, 17.998175], [3.92816, 0.182356, 19.337792], [2.118074, 5.425687, 17.981371]]}}, "notes_on_the_results": {"warnings": ["One barrier is too near zero for this method to settle the type of alignment."]}, "run_times": ["r²SCAN+rVV10 relaxation of a free sheet in VASP, on 8×8 k-points (5 atoms): 645 s on 16 vCPUs (Intel Xeon).", "r²SCAN and HSE06 bands of a free sheet in VASP, on 12×12 k-points (5 atoms): 214 s on 16 vCPUs (Intel Xeon).", "r²SCAN bands of a free sheet with spin–orbit coupling in VASP, on 24×24 k-points (5 atoms): 425 s on 16 vCPUs (AMD EPYC).", "r²SCAN+rVV10 relaxation of a free sheet in VASP, on 9×9 k-points (2 atoms): 162 s on 16 vCPUs (AMD EPYC).", "r²SCAN and HSE06 bands of a free sheet in VASP, on 18×18 k-points (2 atoms): 73 s on 16 vCPUs (AMD EPYC).", "r²SCAN bands of a free sheet with spin–orbit coupling in VASP, on 36×36 k-points (2 atoms): 79 s on 16 vCPUs (AMD EPYC).", "r²SCAN+rVV10 search for the stack's spacing in VASP, on 3×3 k-points (23 atoms): 566 s on 16 vCPUs (Intel Xeon).", "r²SCAN+rVV10 relaxation of the stack in VASP, on 3×3 k-points (23 atoms): 898 s on 16 vCPUs (Intel Xeon).", "r²SCAN+rVV10 energy and dipole of the stack in VASP, on 3×3 k-points (23 atoms): 236 s on 16 vCPUs (AMD EPYC).", "r²SCAN+rVV10 energy and dipole of the stack's lower sheet in VASP, on 3×3 k-points (15 atoms): 259 s on 16 vCPUs (AMD EPYC).", "r²SCAN+rVV10 energy and dipole of the stack's upper sheet in VASP, on 3×3 k-points (8 atoms): 109 s on 16 vCPUs (AMD EPYC)."]}